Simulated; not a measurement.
{"formula": "Zr3Al2", "space_group": "P4_2/mnm", "property": "optical response and colour of a metal", "method": {"name": "r²SCAN", "program": "dft", "known_error": "In our tests on 21 metals, its reflectance near 633 nm missed the measured one by 4 percentage points in the median, but by 19 to 28 in copper, TiN and AuAl₂, and in an earlier test by 38 in VN."}, "notes": ["The spectrum is that of independent particles, without local fields or spin–orbit coupling. The free electrons' damping isn't calculated, but taken as 0.1 eV. The transitions between bands are smeared by 0.1 eV, and their lifetimes, which would smooth peaks and dips, are left out.", "A reflectance is a flat surface's at normal incidence, and the colour is that of its mirror reflection in daylight. They and ε are means over polarisations. The film is free-standing and has that mean ε, and the sunlight is AM1.5G. The sphere is far smaller than the wavelength, and a value for a range is a mean over photon energy.", "The lowest plasmon is taken as the first energy at which ε₁ rises through zero with an ε₂ under 2, or under 5 if that zero is sharp. The strongest peak of energy loss can lie far higher. Over 8 eV ε₁ often grazes zero, so the plasmon can be many eV wide, and another zero could have counted. Its energy hasn't been tested against measurement."], "caution": "The crystal's structure or ground state is in some doubt; see the notes after the results.", "values": {"unscreened_plasma_energy_of_free_electrons_eV": 2.71, "least_unscreened_plasma_energy_over_polarisations_eV": 2.13, "polarisation_of_plasmon_and_onset": "along c", "lowest_plasmon_eV": 16.23, "interband_onset_eV": null, "reflectance_percent": {"450 nm": 45, "550 nm": 44, "633 nm": 46, "650 nm": 48}, "permittivity_at_633_nm": {"ε1": 1.7, "ε2": 14}, "interband_ε2": {"0.5 eV": 78, "0.75 eV": 39, "1 eV": 28, "1.25 eV": 22, "1.5 eV": 16, "2 eV": 13, "3 eV": 14, "5 eV": 8.5}, "colour_CIELAB": {"L*": 72, "a*": 2, "b*": -1, "C*": 2}, "sunlight_absorbed_by_an_opaque_piece_percent": 46, "daylight_through_a_10_nm_film_percent": 32, "width_of_hyperbolic_range_eV": 0.0, "absorption_of_a_small_sphere_in_water_um2_per_um3": {"400 to 700 nm": 16, "700 to 1350 nm": 6.7}, "mean_interband_ε2_from_800_to_2500_nm": 32}, "structure": {"cell": {"a": 7.66, "c": 6.977}, "sites": [["Zr", "4d", 0, 0.5, 0.25], ["Zr", "4f", 0.1582, 0.1582, 0], ["Zr", "4g", 0.3025, 0.6975, 0], ["Al", "8j", 0.3792, 0.3792, 0.2151]], "relaxed_in": "r²SCAN", "starting_structure": "a calculated one from the Materials Project"}, "ground_state": {"method": "r²SCAN", "program": "dft", "energy_above_hull_meV_per_atom": 37, "magnetic_order": "none"}, "notes_on_the_results": {"notes": ["The free electrons' plasma energy is 2.71 eV (2.1 across c and 3.6 along c). The plasmon is given for light polarised along c, where the crystal conducts best. That polarisation's ε₁ first rises through zero at 2.17 eV, but with an ε₂ of 11 that is too damped to count as a plasmon. The lowest zero that is sharp, or has little loss, is the plasmon at 16.23 eV.", "Up to 8 eV, the mean ε₂ of the transitions between bands has a local peak of 8.9 at 7.2 eV. For light polarised along c, the ε₂ of the transitions between bands is already over 1 at 0.3 eV, the lowest energy that is looked at, so no onset is given. A clear window, in which it stays under 1 just above the plasmon, is looked for only where the plasmon lies under 5 eV.", "At 633 nm, by axis, ε is 3.7 + 15i across c and −2.3 + 10i along c.", "The absorption of a small sphere of it in water has no strong, clear peak between 0.5 and 5 eV, but rises to 58 μm² per μm³ by 5 eV. The sphere's plasmon needs ε₁ near −3.5 and a small ε₂.", "From 3.94 eV to 6.17 eV, ε₁ is negative for one polarisation and positive for another, and that is the widest of several such stretches. But to count as hyperbolic it has to be larger in size than ε₂ in both, and no such range is 0.05 eV wide. Within that stretch it comes nearest at 5.68 eV, where ε is −2.2 + 6.1i across c and 1.9 + 7.7i along c.", "The remaining notes are on the crystal's structure and ground state.", "Learned potentials relaxed some other structures of this formula and put them higher, and DFT didn't calculate them, so one may still be lower."]}, "run_times": {"this_property": ["r²SCAN single point with independent-particle optics (20 atoms, 144 k-points, 177 empty bands): 48 min on 4 vCPUs (AMD EPYC)."]}}